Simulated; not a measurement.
{"formula": "V4RuRh4", "space_group": "I4/mmm", "property": "plasma frequency and Fermi velocity", "method": {"name": "r²SCAN", "program": "The DFT code and BoltzTraP2 26.3.1", "known_error": "In our tests on 28 metals, its plasma frequencies missed the measured ones by 13% in the median and were mostly too high, most of all in the magnets Fe and FeSn, at 1.7 and 2.6 times the measured."}, "notes": ["BoltzTraP2 interpolated the bands from 7578 irreducible k-points. The sums over the Fermi surface are at 300 K, without spin–orbit coupling, averaged over magnetic domains. The plasma frequency is Drude's, unscreened. All electrons are taken to have one mean free path λ, which isn't calculated. Correlations that make electrons heavier are left out.", "These are the figures of the magnetic order that is given, and can change much with that order."], "caution": "The crystal's structure or ground state is in some doubt; see the notes after the results.", "values": {"plasma_frequency_eV": 3.09, "rms_fermi_velocity_1e5_m_per_s": 2.35, "resistivity_times_mean_free_path_1e-16_ohm_m2": 13.9, "lowest_plasma_frequency_eV": 2.69, "highest_plasma_frequency_eV": 3.76, "resistivity_times_mean_free_path_along_best_axis_1e-16_ohm_m2": 10.5, "resistivity_times_mean_free_path_along_worst_axis_1e-16_ohm_m2": 16.6}, "structure": {"cell": {"a": 7.947, "c": 3.88}, "sites": [["V", "8i", 0.318, 0, 0], ["Ru", "2a", 0, 0, 0], ["Rh", "8h", 0.3316, 0.3316, 0]], "relaxed_in": "r²SCAN", "starting_structure": "a calculated one from the Alexandria database"}, "ground_state": {"method": "r²SCAN", "program": "dft", "energy_above_hull_meV_per_atom": 89, "magnetic_order": "antiferromagnetic", "kind_of_order_is_decided_in_this_method": false}, "notes_on_the_results": {"notes": ["The plasma frequency is 2.69 eV in the ab plane and 3.76 along c, with a root mean square of 3.09. On their own k-mesh, these sums have 0.90 states per eV and atom at the Fermi level.", "The resistivity times λ is 16.6 × 10⁻¹⁶ Ω m² in the ab plane and 10.5 along c, with a harmonic mean of 13.9.", "The remaining notes are on the crystal's structure and ground state.", "The magnetic order is undecided, since the lowest states are too close to rank with confidence. DFT often gives a metal weak moments that the real one lacks, so this one's may not be real.", "In its magnetic order, a distortion strains the crystal by up to 0.5%, which is averaged out in the structure that is given."]}, "run_times": {"this_property": ["r²SCAN single point with band energies, 52 runs (18 atoms, 648 k-points, spin-polarised): from 44 s (bands at 168 k-points) to 3.8 min (bands at 303 k-points) on 16 vCPUs, summing to 81 min.", "BoltzTraP2, band interpolation and Boltzmann transport, 5 runs (18 atoms, 36 bands): from 7 s (68 irreducible k-points) to 76 s (2,742 irreducible k-points) on 4 vCPUs (AMD EPYC), summing to 2.0 min.", "BoltzTraP2, band interpolation and Boltzmann transport (18 atoms, 36 bands, 7,578 irreducible k-points): 3.8 min on 32 vCPUs (AMD EPYC).", "Together these used 24 vCPU-hours."]}}